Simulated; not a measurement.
{"formula": "Y6CoSe5", "space_group": "C2/m", "property": "relaxed structure and formation energy", "method": {"name": "r²SCAN", "program": "dft", "known_error": "On magnetic metals in our tests, it missed measured formation enthalpies by 0.08 eV per atom and volumes by 2% on average. Its competing phases and elements may have used any of our builds. Put on one zero, their energies agreed within 0.13 meV per atom in nine of ten, but about one magnetic run in fifty ended in another state."}, "notes": ["A learned potential took the relaxation's first steps, and DFT finished it. No distortion of lower symmetry was looked for, except any that an order of spins or orbitals brings, so the crystal may be unstable against one.", "The hull is built from a list of measured and predicted phases of these elements, in the same method. Most of those were relaxed by a learned potential and then loosely by DFT, which in a few left the potential's cell as it was.", "In our tests the cohesive energies of 22 transition metals missed by 0.4 eV per atom on average, and a compound carries its elements' errors in proportion.", "The states at the Fermi level are averaged over about 0.1 eV.", "A label such as Y1 counts that element's sites, in the structure's order.", "The formation energy is relative to hcp Y (ferromagnetic in r²SCAN, unlike the real metal; the moments lower that metal by about 40 meV per Y atom), ferromagnetic fcc Co (lower in r²SCAN than its usual form) and trigonal Se.", "Our list of phases has no other structure of this formula, so none was compared.", "r²SCAN can give a metal moments that are too large, or that the real one lacks, and can choose the wrong order."], "values": {"formation_energy_eV_per_atom": -1.747, "energy_above_hull_meV_per_atom": 0, "cohesive_energy_eV_per_atom": 5.25, "band_gap_eV": 0.0, "states_at_fermi_level_per_eV_per_atom": 0.38, "unenhanced_sommerfeld_coefficient_mJ_per_K2_per_mol_of_atoms": 0.89, "density_g_per_cm3": 5.63, "volume_Å3_per_atom": 24.26, "magnetic_order": "ferrimagnetic", "kind_of_order_is_decided_in_this_method": true, "net_moment_μB_per_formula_unit": 1.0, "dimensions_of_bonding": 3, "is_polar": false, "nearest_neighbours_Å": {"Y–Co": 2.63, "Y–Se": 2.9}, "neighbours": {"Y1": "1 Co at 2.63 Å and 5 Se (2 at 2.92, 2 at 2.97 and 1 at 3.15 Å)", "Y2": "1 Co at 2.66 Å and 5 Se at 2.90 to 3.05 Å", "Co": "6 Y (2 at 2.63 and 4 at 2.66 Å) [octahedron]", "Se1": "6 Y (4 at 2.90 and 2 at 3.15 Å)", "Se2": "6 Y (2 at 2.91, 2 at 2.92 and 2 at 2.93 Å)", "Se3": "6 Y (2 at 2.90, 2 at 2.97 and 2 at 3.05 Å)"}, "shortest_distances_of_other_pairs_Å": {"Y–Y": 3.73}, "lowest_mixture_of_other_formulas": [{"formula": "Y4CoSe3", "space_group": "P2/c", "share_of_atoms": 0.667, "formation_energy_eV_per_atom": -1.553, "structure_is_from": "Alexandria"}, {"formula": "YSe", "space_group": "Fm-3m", "share_of_atoms": 0.333, "formation_energy_eV_per_atom": -2.008, "structure_is_from": "the Materials Project"}], "energy_above_that_mixture_meV_per_atom": -42}, "structure": {"cell": {"a": 7.102, "b": 12.297, "c": 7.065, "beta": 109.34}, "sites": [["Y", "4i", 0.2243, 0, 0.7694], ["Y", "8j", 0.2293, 0.1527, 0.2311], ["Co", "2a", 0, 0, 0], ["Se", "2d", 0, 0.5, 0.5], ["Se", "4g", 0, 0.3347, 0], ["Se", "4h", 0, 0.1758, 0.5]], "relaxed_in": "r²SCAN", "before_relaxation": {"source": "a calculated one from the Alexandria database", "space_group": "C2/m", "cell": {"a": 7.119, "b": 12.308, "c": 7.088, "beta": 109.71}, "sites": [["Y", "4i", 0.2271, 0, 0.7647], ["Y", "8j", 0.2282, 0.1529, 0.23], ["Co", "2a", 0, 0, 0], ["Se", "2d", 0, 0.5, 0.5], ["Se", "4g", 0, 0.3348, 0], ["Se", "4h", 0, 0.1772, 0.5]]}}, "notes_on_the_results": {"notes": ["Through its 5 Se, each Y shares edges with 8 Y, and corners with 9 Y (Y–Se–Y 79 to 180°). That count leaves out Co.", "The relaxed crystal is itself among the listed phases, one from Alexandria."]}, "run_times": {"relaxation_and_ground_state": ["The learned potential PET-OMat, first guess at the structure, which DFT may not use (12 atoms): 7 s on 4 vCPUs (Intel Xeon).", "r²SCAN single point (12 atoms, 36 k-points, spin-polarised): 34 s on 4 vCPUs (AMD EPYC).", "r²SCAN single point, 23 runs: from 10 s (12 atoms, 180 k-points, light settings) to 3.7 min (48 atoms, 96 k-points, spin-polarised) on 16 vCPUs, summing to 20 min.", "r²SCAN relaxation, 4 runs (spin-polarised): from 35 s (12 atoms, 135 k-points, 5 steps) to 2.4 min (48 atoms, 32 k-points, 7 steps) on 16 vCPUs (AMD EPYC), summing to 6.9 min.", "r²SCAN single point with band energies, 3 runs (12 atoms, 384 k-points, spin-polarised): from 43 s (bands at 23 k-points) to 60 s (bands at 230 k-points) on 16 vCPUs (AMD EPYC), summing to 2.5 min.", "Together these used 7.8 vCPU-hours."]}}